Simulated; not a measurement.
{"step": "Ir(acac)(CO)* → Ir(acac)* + CO*", "abbreviations": {"acac": "acetylacetonate, C5H7O2"}, "face": "IrAl(110)", "about": "Part of a network of reactions for the thermal atomic layer deposition of IrAl on itself. The slab was cut from the crystal at rev-vdW-DF2's lattice (a = 3.006 Å), and is 6.5 Å thick, with its lowest 50% of atoms held and Al and Ir outermost. In rev-vdW-DF2 it had the lowest surface energy, by only 1 to 3%, of 8 endings of 5 low-index faces that aren't polar, each in its smallest cell, at chemical potentials midway between those of the film's equilibria with its two neighbouring solids. In rev-vdW-DF2's tests of this slab with Cl, CO and an adatom, a finer k-mesh than the energies' moved an energy of adsorption by up to 0.04 eV (2.2%), a wider cell (where the site was the same) by 0.02 eV (1.0%), and more held layers by 0.08 eV (4.1%), where the percentages are of those energies' mean size.", "method": "Plane-wave PAW DFT in our DFT code. rev-vdW-DF2 made the structures and vibrations, from starts that learned potentials proposed, and r²SCAN+rVV10, optB88-vdW and RPBE are single points on those structures. optB88-vdW is close kin to rev-vdW-DF2, so their agreement shows little, and RPBE has no dispersion, so it binds large fragments too weakly. A star marks what is adsorbed. Each fragment is alone in its cell on a clean face, where a film that grows is crowded and rough. Energies are electronic, with no zero-point energy unless they say so. The slab is Al56Ir56, with its lowest 56 atoms held, in a cell of 1.79 nm² by 27.5 Å, with a dipole correction. Its k-mesh is 2×2 shifted for structures and 2×2 shifted for energies, which are extrapolated from a Gaussian smearing of 0.2 eV. Each energy had a search for lower electronic states. rev-vdW-DF2's also tested for a magnet, and the other methods have spin only where it found one. Wavenumbers are with the slab held still, so by the reduced mass the stretch of a bond to one of its atoms is too low, by up to about half where that atom is much the lighter. Reactants and products are each at their lowest found, and apart, from runs that aren't among those timed here. Atoms count as bonded within 1.22 times the sum of their covalent radii plus 0.1 Å, and hollows of different stacking aren't told apart.", "search": "The learned potential PET-MAD began 18 scans and 40 guesses with the bonds half made, and refined the lowest, which it also tried at 24 other places. Another learned potential climbed from 32 copies of the lowest tops. A second search began from a low pose of Ir(acac)(CO)* that DFT had relaxed, and DFT also tried pulling that apart. DFT tried 4 of the lowest paths, and a lower one may exist. Moves between sites and conformers are taken to be faster than the step. One calculator jumped between all these structures, which is the likely cause of any warning on its trajectory's energy.", "known_errors": ["Against 15 barriers of small molecules on Ru, Rh, Ir and NiAl, derived from measurements (three are those of functionals that match molecular beams, one of them RPBE), the mean absolute error was 0.41 eV (46% of the mean size) in rev-vdW-DF2, 0.50 (55%) in r²SCAN+rVV10, 0.35 (39%) in optB88-vdW and 0.16 (18%) in RPBE. On average rev-vdW-DF2 put the 7 from the gas 0.56 eV (77%) too low, the 5 splittings on the surface 0.29 eV (31%) too low and the 3 recombinations 0.28 eV (22%) too high. In rev-vdW-DF2, 29 differences between them of over 0.2 eV (0.87 on average) were 58% off, and 86% had the right sign. So rev-vdW-DF2 missed our pass mark (0.2 eV and 25%, with differences under 50% off and 85% right in sign). RPBE met it. Trends between faces are barely tested. No measured case had a halogen, a precursor or a large ligand, or was on Mo or a silicide.", "In all 26 whole reactions that were checked against tabulated enthalpies (of metal halides, carbonyls and RuO₄), all four methods put the way from the gaseous precursor to the film too far uphill, by a mean 1.6 to 1.9 eV a molecule (47% to 57% of the mean size). Their spread doesn't show this error, and how it's shared among the steps is unknown.", "A random 162 steps were searched again on PET-MAD alone, about three times as hard and from another seed. In rev-vdW-DF2 its top was over 0.1 eV lower (about 14% of a typical barrier) in 24, and that much higher in 11. Only 10 of the lower ones were converged saddles that lead to the products, and those were at most 0.5 eV lower.", "As a test of the program alone, VASP made r²SCAN+rVV10 single points on the same structures for 1099 steps of smaller fragments without spin. Its barriers differed from our DFT code's by a mean 0.004 eV (0.6% of their mean size), and by at most 0.03."], "outcome": "The top is a saddle that was converged on DFT's forces, with a negative curvature along its mode. DFT relaxations from its two sides gave the structures before and after it. Those could stop at 0.05 eV/Å, so either may be a shelf and no true minimum.", "top_above_the_reactants_eV": {"rev-vdW-DF2": 0.75, "r²SCAN+rVV10": 0.84, "optB88-vdW": 0.63, "RPBE": -0.19, "range": "1.03 eV, 171% of their mean size (0.21 eV without RPBE)"}, "reaction_energy_eV": {"rev-vdW-DF2": 0.16, "r²SCAN+rVV10": 0.1, "optB88-vdW": 0.15, "RPBE": 0.03, "range": "0.13 eV, 118% of their mean size (0.06 eV without RPBE)", "signs": "too near zero to tell"}, "rates": {"about": "By transition-state theory, at kT/h over the highest in free energy of the top and the two sides, with no tunnelling, diffusion or count of equivalent paths. Where two fragments meet, a constant is per site, and is to be multiplied by both coverages. The adsorbate's atoms vibrate harmonically on a rigid slab, with imaginary modes and those under 50 cm⁻¹ raised to that, which understates the entropy of what is loosely bound.", "°C": [200, 300, 400], "forward": {"rev-vdW-DF2_zero_point_change_to_the_top_eV": 0.03, "rev-vdW-DF2_prefactor_over_the_top_at_300_°C_per_s": "2.4e+14", "log10_rate_constant_per_s": {"rev-vdW-DF2": [6.0, 7.5, 8.6], "r²SCAN+rVV10": [5.0, 6.7, 7.9], "optB88-vdW": [7.3, 8.6, 9.5], "RPBE": [13.0, 13.1, 13.1], "range": [8.0, 6.4, 5.2], "range_without_RPBE": [2.3, 1.9, 1.6]}}, "backward": {"rev-vdW-DF2_zero_point_change_to_the_top_eV": 0.04, "rev-vdW-DF2_prefactor_over_the_top_at_300_°C_per_s": "4.6e+13", "log10_rate_constant_per_s": {"rev-vdW-DF2": [6.9, 8.2, 9.0], "r²SCAN+rVV10": [5.3, 6.8, 7.9], "optB88-vdW": [8.1, 9.1, 9.8], "RPBE": [12.5, 12.5, 12.6], "range": [7.2, 5.7, 4.7], "range_without_RPBE": [2.8, 2.3, 1.9]}}}, "in_rev-vdW-DF2": {"apart": {"Ir(acac)(CO)*": "Ir to 2 Al and 2 Ir; C to 1 Ir (×2); O to 1 Al and 1 Ir", "Ir(acac)*": "Ir to 2 Al and 2 Ir; C to 1 Ir; C to 1 Al; O to 1 Al and 1 Ir", "CO*": "C to 1 Ir"}, "along_the_path": {"before": {"eV_against_the_top_on_the_structures_mesh": -0.27, "parting_Ir1–C16_Å": 2.03, "bonded": "Ir to 2 Al and 2 Ir; C to 1 Ir"}, "top": {"eV_against_the_top_on_the_structures_mesh": 0.0, "parting_Ir1–C16_Å": 2.73, "bonded": "Ir to 2 Al and 2 Ir; C to 1 Ir"}, "after": {"eV_against_the_top_on_the_structures_mesh": -0.01, "parting_Ir1–C16_Å": 2.96, "bonded": "Ir to 2 Al and 2 Ir; C to 1 Ir"}}, "at_the_top": {"bonds_to_the_slab_Å": {"Ir1–Al(s)": [2.37, 2.44], "Ir1–Ir(s)": [2.73, 2.91], "C16–Ir(s)": [1.88]}, "own_bonds_Å": {"C2–C6": 1.5, "Ir1–O7": 2.02, "C6–O7": 1.29, "C6–C8": 1.4, "C8–C10": 1.4, "C10–C11": 1.5, "Ir1–O15": 2.06, "C10–O15": 1.28, "C16–O17": 1.16}, "bader_charge_e": -1.14, "bader_charges_e": {"Ir1": -0.43, "C2": 0.02, "C6": 0.7, "O7": -1.06, "C8": -0.04, "C10": 0.74, "C11": 0.02, "O15": -1.07, "C16": 0.89, "O17": -1.11}, "work_function_eV": {"clean": 5.18, "with_it": 4.58}, "d_band_centre_of_the_bonded_atoms_when_clean_eV": -1.7, "largest_move_of_a_slab_atom_Å": 0.22, "wavenumbers_cm-1": "42i 25 34 42 71 87 91 105 115 130 158 169 192 217 254 269 351 422 440 441 493 530 597 646 670 779 929 937 1003 1010 1016 1017 1180 1262 1348 1349 1369 1417 1419 1422 1437 1508 1524 1952 2949 2952 3002 3013 3053 3054 3113", "structure_Å": "Ir1 0.00 0.00 1.72; C2 1.84 -2.92 4.31; H3 2.84 -2.47 4.33; H4 1.86 -3.73 3.57; H5 1.60 -3.33 5.29; C6 0.84 -1.88 3.88; O7 1.10 -1.37 2.72; C8 -0.24 -1.54 4.69; H9 -0.35 -2.09 5.63; C10 -1.19 -0.54 4.42; C11 -2.30 -0.26 5.39; H12 -3.27 -0.49 4.90; H13 -2.31 0.80 5.65; H14 -2.22 -0.87 6.30; O15 -1.20 0.22 3.39; C16 -1.23 2.44 1.81; O17 -1.25 2.92 2.87; Al(s) 1.34 1.17 0.04; Al(s) -1.41 -0.75 -0.03; Ir(s) -1.25 1.98 -0.01; Ir(s) 1.19 -1.49 -0.22"}}, "notes": ["Whatever has over nine atoms other than H is in a wider cell than the rest. Each energy is taken against its own cell's clean slab.", "In RPBE the top lies below the reactants or the products, so the barrier is only the rise to the higher of those."], "run_times": ["a search for a fragment's poses with the learned potential PET-MAD (129 atoms): 909 s on 16 vCPUs (AMD EPYC).", "a search for a step's saddles with the learned potential PET-MAD, 2 runs (129 atoms): 1,442 to 3,376 s each on 16 vCPUs (AMD EPYC, Intel Xeon).", "rev-vdW-DF2 search for a saddle and its ends in our DFT code, with the learned potential PET-MAD choosing the steps, 4 runs (129 atoms): 1,191 to 3,178 s each on 16 vCPUs (AMD EPYC).", "rev-vdW-DF2 relaxation of a slab in our DFT code (112 atoms): 81 s on 16 vCPUs (AMD EPYC).", "rev-vdW-DF2 single point on a slab in our DFT code, with a search for lower electronic states, 3 runs (112 to 129 atoms): 55 to 534 s each on 16 vCPUs (AMD EPYC).", "r²SCAN+rVV10 single point on a slab in our DFT code, with a search for lower electronic states, 2 runs (112 to 129 atoms): 202 to 613 s each on 16 vCPUs (AMD EPYC, Intel Xeon).", "optB88-vdW single point on a slab in our DFT code, with a search for lower electronic states, 2 runs (112 to 129 atoms): 88 to 193 s each on 16 vCPUs (AMD EPYC, Intel Xeon).", "RPBE single point on a slab in our DFT code, with a search for lower electronic states, 2 runs (112 to 129 atoms): 48 to 100 s each on 16 vCPUs (AMD EPYC, Intel Xeon).", "searches for saddles and their ends with a learned potential, and not DFT (129 atoms): 36 s on one shared H100.", "rev-vdW-DF2 force constants of an adsorbate by finite differences in our DFT code, 3 runs (129 atoms): 1,284 to 1,449 s each on 16 vCPUs (AMD EPYC, Intel Xeon)."]}